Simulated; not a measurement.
{"formula": "InTi4S8", "space_group": "F-43m", "property": "altermagnetism and spin splitting", "method": {"name": "r²SCAN", "program": "dft", "known_error": "Its classing of a given order agreed with a second analysis for all 137 antiferromagnets in our tests, so it is as sure as the calculated order and structure."}, "notes": ["These values belong to the calculated collinear order, which may well not be the real one, and another order would have others.", "In the calculated order, spins are parallel out to 3.21 Å, and opposed in 2/3 of the Ti–Ti pairs at 3.99 Å. The real crystal's pattern can be another.", "The remaining notes are on the crystal's structure and ground state.", "r²SCAN can give a metal moments that are too large, or that the real one lacks, and can choose the wrong order."], "caution": "The crystal's structure or ground state is in some doubt; see the notes after the results.", "structure": {"cell": {"a": 10.185}, "sites": [["In", "4a", 0, 0, 0], ["Ti", "16e", 0.3887, 0.3887, 0.3887], ["S", "16e", 0.1387, 0.1387, 0.1387], ["S", "16e", 0.6223, 0.6223, 0.6223]], "relaxed_in": "r²SCAN", "starting_structure": "a calculated one, made by putting other elements into a structure from the Materials Project or the Crystallography Open Database and relaxing it with the learned potential PET-OMat"}, "values": {"is_altermagnet": false, "largest_spin_moment_within_a_sphere_μB": 0.52, "best_other_order_less_best_altermagnet_meV_per_magnetic_atom": -53}, "ground_state": {"method": "r²SCAN", "program": "dft", "energy_above_hull_meV_per_atom": 2, "magnetic_order": "antiferromagnetic"}, "notes_on_the_results": {"notes": ["It isn't an altermagnet, since a translation takes one spin's atoms to the other's, which makes the two spins' bands the same at every k-point. Of the orders that were searched, the best altermagnet lies 53 meV per Ti higher. That compares the best order of each sort on the structure and k-points of the search's rougher runs, and so leaves out what each gains by relaxing.", "The remaining notes are on the crystal's structure and ground state.", "The ground state's bands, in r²SCAN, touch or overlap only slightly, and that functional can close a real gap."]}}